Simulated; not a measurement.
{"formula": "NaInSnBr4", "space_group": "P2_1/m", "property": "Mössbauer parameters", "of": {"nucleus": "119Sn"}, "method": {"name": "r²SCAN+rVV10", "program": "dft", "known_error": "In our tests its isomer shifts missed 27 measured ones by 0.12 mm/s on average, and its splittings were typically a quarter off, and too large for tin(II)."}, "notes": ["The parameters are for atoms at rest. Velocities are for the γ ray of 23.87 keV. The splitting has the sign of eQVzz, for the excited level's tabulated quadrupole moment Q of −132 mb (Stone, IAEA, INDC(NDS)-0833, 2021).", "The isomer shift is against CaSnO₃ or SnO₂, from the density at the nucleus by a straight line that is fitted to the measured shifts of 27 sites. How well it ranks similar crystals hasn't been tested.", "Spin–orbit coupling is left out, which can move the gradients at and beside In and Sn. In our tests it moved some heavy elements' by next to nothing, and Bi's in Bi₂Se₃ by over half.", "The remaining notes are on the crystal's structure and ground state.", "The gap of a halide in r²SCAN+rVV10 is typically 25 to 35% too narrow, by our tests."], "caution": "The crystal's structure or ground state is in some doubt; see the notes after the results.", "structure": {"cell": {"a": 7.348, "b": 7.138, "c": 9.273, "beta": 110.46}, "sites": [["Na", "2e", 0.2291, 0.25, 0.1804], ["In", "2e", 0.7348, 0.25, 0.5694], ["Sn", "2e", 0.7227, 0.25, 0.1138], ["Br", "2e", 1.0421, 0.25, 0.3968], ["Br", "2e", 1.032, 0.25, 0.869], ["Br", "4f", 0.5333, -0.008, 0.2241]], "relaxed_in": "r²SCAN+rVV10", "starting_structure": "a calculated one from the Alexandria database"}, "values": {"sites": {"Sn": {"isomer_shift_mm_per_s": 3.79, "quadrupole_splitting_mm_per_s": 0.99, "Vzz_1e21_V_per_m2": -11.9, "asymmetry": 0.19, "Vzz_axis": "at 45° to its shortest bond (to Br)"}}}, "ground_state": {"method": "r²SCAN+rVV10", "program": "dft", "energy_above_hull_meV_per_atom": 115, "magnetic_order": "none"}, "notes_on_the_results": {"notes": ["By Löwdin's projections, Sn's valence shell holds 1.89 s and 1.52 p electrons, of which the p orbital along the axis of Vzz holds 0.60 electrons, and the two across it 0.46 each on average. These counts move charge from anions to cations, so they compare only between sites with like neighbours, and to about 0.03 electron. In our tests an imbalance of under 0.2 electron followed the gradient poorly. In a few test crystals an s electron was worth about +3.6 mm/s of shift, and a p electron −0.4.", "The remaining notes are on the crystal's structure and ground state.", "The crystal's relaxation moved far from the starting structure."]}, "run_times": {"this_property": ["r²SCAN+rVV10 single point with electric field gradients (14 atoms, 100 k-points): 12 s on 16 vCPUs (Intel Xeon).", "r²SCAN+rVV10 single point (14 atoms, 100 k-points): 19 s on 16 vCPUs (Intel Xeon).", "Together these used 8.3 vCPU-minutes."]}}